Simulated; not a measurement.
{"formula": "Mg3In4", "space_group": "I4/mmm", "property": "plasma frequency and Fermi velocity", "method": {"name": "r²SCAN", "program": "The DFT code and BoltzTraP2 26.3.1", "known_error": "In our tests on 28 metals, its plasma frequencies missed the measured ones by 13% in the median and were mostly too high, most of all in the magnets Fe and FeSn, at 1.7 and 2.6 times the measured."}, "notes": ["BoltzTraP2 interpolated the bands from 918 irreducible k-points. The sums over the Fermi surface are at 300 K, without spin–orbit coupling. The plasma frequency is Drude's, unscreened. All electrons are taken to have one mean free path λ, which isn't calculated. Correlations that make electrons heavier are left out."], "values": {"plasma_frequency_eV": 7.9, "rms_fermi_velocity_1e5_m_per_s": 11.9, "resistivity_times_mean_free_path_1e-16_ohm_m2": 9.71, "lowest_plasma_frequency_eV": 7.17, "highest_plasma_frequency_eV": 8.24, "resistivity_times_mean_free_path_along_best_axis_1e-16_ohm_m2": 8.96, "resistivity_times_mean_free_path_along_worst_axis_1e-16_ohm_m2": 11.7}, "structure": {"cell": {"a": 3.982, "c": 21.156}, "sites": [["Mg", "2a", 0, 0, 0], ["Mg", "4e", 0, 0, 0.2868], ["In", "4e", 0, 0, 0.1445], ["In", "4e", 0, 0, 0.4287]], "relaxed_in": "r²SCAN", "starting_structure": "a calculated one from the Alexandria database"}, "ground_state": {"method": "r²SCAN", "program": "dft", "energy_above_hull_meV_per_atom": 68, "magnetic_order": "none"}, "notes_on_the_results": {"notes": ["The plasma frequency is 8.24 eV in the ab plane and 7.17 along c, with a root mean square of 7.90. On their own k-mesh, these sums have 0.40 states per eV and atom at the Fermi level.", "The resistivity times λ is 8.96 × 10⁻¹⁶ Ω m² in the ab plane and 11.7 along c, with a harmonic mean of 9.71.", "The remaining notes are on the crystal's structure and ground state.", "The crystal lies 68 meV per atom above another structure of this formula, one built by analogy with a form of Mg₃Ag₂In₂, in space group Cmmm."]}, "run_times": {"this_property": ["r²SCAN single point with band energies, 2 runs (7 atoms, 256 k-points): 10 s (bands at 60 k-points) and 13 s (bands at 157 k-points) on 4 vCPUs (Intel Xeon).", "r²SCAN single point with band energies, 5 runs (7 atoms, 256 k-points): from 11 s (bands at 918 k-points) to 22 s (bands at 320 k-points) on 16 vCPUs, summing to 84 s.", "BoltzTraP2, band interpolation and Boltzmann transport, 4 runs (7 atoms, 10 bands): from 14 s (157 irreducible k-points) to 25 s (918 irreducible k-points) on 4 vCPUs (AMD EPYC), summing to 79 s.", "Together these used 29 vCPU-minutes."]}}